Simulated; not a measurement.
{"formula": "Cr", "space_group": "Pm-3n", "property": "surface energy and work function", "of": {"face": "(1 1 0)", "terminations": ["half a plane of Cr, with Cr at 0.80 Å beneath it as cut", "half a plane of Cr, with Cr at 0.80 Å beneath it as cut"]}, "method": {"name": "r²SCAN on a slab", "program": "dft", "known_error": "In our r²SCAN tests, work functions were 0.2 eV too low on average and up to 0.7 (37 faces of 16 crystals), and five elements' mean surface energies within 21% of measurement; compounds' are untested."}, "notes": ["The slab has no spin, so any moment that Cr would take up at the face is left out.", "The surface stress is rough: in our test on one face of a metal, it went from 0.8 to 1.9 N/m with the mesh and the thickness.", "The cut leaves half of one plane on each side, and a face that ends in a whole plane can have very different values.", "The cut breaks 76.5 Cr–Cr (2.25 to 2.76 Å) bonds per nm², for the two new faces together.", "The slab's two sides end in the same planes, but their atoms may lie differently, so its energy and stress are their means, and any pair of numbers has one for each.", "The slab is bare and stoichiometric. A learned potential (PET-OMat) chose its cut and starting positions, from which r²SCAN relaxed it, with its middle held. A reconstruction may have been missed, and no other thickness was tried.", "The remaining notes are on the crystal's structure and ground state.", "A real form can lie above another if it is made at high pressure or temperature. DFT can also misrank two forms, as r²SCAN puts rutile above anatase, and hcp Co above bcc."], "caution": "The crystal's structure or ground state is in some doubt; see the notes after the results.", "values": {"mean_surface_energy_J_per_m2": 3.88, "work_function_eV": [4.12, 3.96], "mean_tensile_surface_stress_averaged_over_directions_N_per_m": 2.1, "outer_atoms_move_out_from_slab_middle_A": [{"Cr": -0.11}, {"Cr": -0.2}]}, "measured": ["Measured on Cr (Im-3m): mean surface energy 2.3 J/m² (solid at melting point).", "Measured on Cr (Im-3m): mean surface energy 2.3 J/m² (at the melting point).", "Measured on Cr (bcc, Im-3m): mean surface energy 2.2 J/m².", "Measured on Cr (Im-3m): work function 4.5 eV (in vacuum).", "Measured on Cr (bcc, Im-3m): work function 4.6 eV.", "Measured on Cr (Im-3m): work function 4.6 eV (clean surface)."], "structure": {"cell": {"a": 4.509}, "sites": [["Cr", "2a", 0, 0, 0], ["Cr", "6c", 0.25, 0, 0.5]], "relaxed_in": "r²SCAN", "starting_structure": "a calculated one from the Materials Project", "slab": {"atoms": 64, "thickness_A": 12.8, "surface_cell": {"a": 4.51, "b": 12.75, "gamma": 90.0}}}, "ground_state": {"method": "r²SCAN", "program": "dft", "energy_above_hull_meV_per_atom": 355, "magnetic_order": "none"}, "notes_on_the_results": {"notes": ["Another cut of this face gives 3.84 J/m², as the mean of its two sides.", "Another cut of this face gives 3.96 J/m².", "The remaining notes are on the crystal's structure and ground state.", "Another structure of this formula, a measured one (COD 5000220) in space group Im-3m, lies 355 meV per atom below the crystal."]}, "run_times": {"this_property": ["The learned potential PET-OMat, first guess at the structure, which DFT may not use (8 atoms): 8 s on 4 vCPUs (AMD EPYC).", "The learned potential PET-OMat, screening and relaxations of candidate slabs, 3 runs (at most 112 atoms): from 57 s (1 face) to 2.4 min (8 faces) on 16 vCPUs (AMD EPYC), summing to 4.3 min.", "r²SCAN relaxation in a fixed cell (24 atoms, 64 k-points, cell with vacuum, 5 steps): 71 s on 4 vCPUs (Intel Xeon 6975P-C).", "r²SCAN relaxation in a fixed cell, 3 runs (cell with vacuum): from 38 s (48 atoms, 36 k-points, 6 steps) to 11 min (64 atoms, 24 k-points, 13 steps) on 16 vCPUs, summing to 16 min.", "r²SCAN single point, 4 runs: from 12 s (8 atoms, 2,160 k-points) to 1.8 min (16 atoms, 1,125 k-points) on 4 vCPUs, summing to 4.4 min.", "r²SCAN single point, 4 runs: from 8 s (16 atoms, 1,215 k-points) to 73 s (64 atoms, 60 k-points, cell with vacuum) on 16 vCPUs, summing to 2.5 min.", "r²SCAN single point (64 atoms, 45 k-points, cell with vacuum): 6 s on one H100 GPU.", "r²SCAN relaxation in a fixed cell, 3 runs (cell with vacuum): from 55 s (32 atoms, 48 k-points, 11 steps) to 2.6 min (64 atoms, 25 k-points, 13 steps) on 16 vCPUs (AMD EPYC), summing to 4.5 min.", "r²SCAN single point, 4 runs: from 22 s (32 atoms, 81 k-points, cell with vacuum) to 98 s (64 atoms, 49 k-points, cell with vacuum) on 16 vCPUs (AMD EPYC), summing to 3.2 min.", "r²SCAN single point (8 atoms, 2,025 k-points): 48 s on 4 vCPUs (AMD EPYC).", "Together these used 8.6 vCPU-hours and 6 s of an H100.", "These runs were for 7 cuts of its faces together."]}}